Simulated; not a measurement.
{"formula": "La2IrGa2", "space_group": "C2/m", "property": "Mössbauer parameters", "of": {"nucleus": "193Ir"}, "method": {"name": "r²SCAN", "program": "dft", "known_error": "These runs use's own PAW data, which differ from the ground state's."}, "notes": ["Spin–orbit coupling is left out, which can move the gradients at and beside Ir. In our tests it moved some heavy elements' by next to nothing, and Bi's in Bi₂Se₃ by over half."], "structure": {"cell": {"a": 11.197, "b": 4.333, "c": 10.862, "beta": 114.01}, "sites": [["La", "4i", -0.0041, 0, 0.3366], ["La", "4i", 0.1894, 0, 0.1206], ["Ir", "4i", 0.2879, 0, 0.6738], ["Ga", "4i", 0.3171, 0, 0.4475], ["Ga", "4i", 0.483, 0, 0.1154]], "relaxed_in": "r²SCAN", "starting_structure": "a calculated one from the Alexandria database"}, "values": {"sites": {"Ir": {"isomer_shift_mm_per_s": 1.15, "quadrupole_splitting_mm_per_s": 2.99, "Vzz_1e21_V_per_m2": 17.9, "asymmetry": 0.73, "Vzz_axis": "at 84° to its shortest bond (to Ga)"}}}, "ground_state": {"method": "r²SCAN", "program": "dft", "energy_above_hull_meV_per_atom": 48, "magnetic_order": "none"}, "notes_on_the_results": {"notes": ["The parameters are for atoms at rest. Velocities are for the γ ray of 73 keV. The splitting has the sign of eQVzz, for the ground level's tabulated quadrupole moment Q of +751 mb (Stone, IAEA, INDC(NDS)-0833, 2021).", "By Löwdin's projections in the DFT code, Ir's d orbitals hold 8.08 electrons, and dxy + dx²−y² − (dxz + dyz)/2 − dz² is −0.05, with z along the axis of Vzz. These counts move charge from anions to cations, so they compare only between sites with like neighbours, and to about 0.03 electron. A positive imbalance makes Vzz more positive, but uneven p orbitals, which aren't counted, often outweigh it.", "The isomer shift is against Ir metal, from the density at the nucleus by a straight line that is fitted to the measured shifts of 7 sites. So few sites make the known error itself unsure, and five of them are complex ions, which we calculated in salts of our own choice."]}, "run_times": {"this_property": ["r²SCAN single point with electric field gradients (10 atoms, 1,800 k-points): 49 s on 16 vCPUs (Intel Xeon).", "r²SCAN single point with electric field gradients on a coarser k-mesh as a check (10 atoms, 960 k-points): 2.0 min on 4 vCPUs (Intel Xeon).", "r²SCAN single point (10 atoms, 400 k-points): 22 s on 16 vCPUs (AMD EPYC).", "Together these used 27 vCPU-minutes."]}}